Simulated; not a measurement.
{"formula": "Ca2AgAu4Zn3", "space_group": "P-4m2", "property": "Bader charges", "method": {"name": "r²SCAN, with Bader's analysis of the density", "program": "our DFT code", "known_error": "In our tests on over 100 crystals, our DFT code's and VASP's mean charges of an element differed by 0.01 e in the median, and by about 0.3 e at most, in perchlorates, where our DFT code's match a calculation with all the electrons."}, "notes": ["Sites are numbered by element in the order of the structure's list, and are given only where an element's atoms differ by 0.05 e or more.", "A Bader charge is not an oxidation state: in a salt it's usually smaller, and in an alloy it also counts how the atoms share the space.", "Our own script averages the atoms' charges, and gives any maximum of the density on a bond between two like atoms of a non-metal or metalloid to those atoms.", "Electrons between the atoms, as in an electride, count as an atom's unless the density has a maximum there.", "The values leave out spin–orbit coupling."], "structure": {"cell": {"a": 4.174, "c": 11.625}, "sites": [["Ca", "2g", 0, 0.5, 0.2523], ["Ag", "1a", 0, 0, 0], ["Au", "1c", 0.5, 0.5, 0.5], ["Au", "1d", 0, 0, 0.5], ["Au", "2g", 0, 0.5, 0.8477], ["Zn", "1b", 0.5, 0.5, 0], ["Zn", "2g", 0, 0.5, 0.6327]], "relaxed_in": "r²SCAN", "starting_structure": "a calculated one from the Alexandria database"}, "values": {"mean_charges_e": {"Ca": 1.47, "Ag": -0.11, "Au": -0.9, "Zn": 0.26}, "charges_of_unlike_sites_e": {"Au1": -0.7, "Au2": -0.71, "Au3": -1.1, "Zn1": 0.32, "Zn2": 0.24}, "mean_basin_volumes_Å3": {"Ca": 14.4, "Ag": 20.6, "Au": 26.4, "Zn": 15.8}}, "ground_state": {"method": "r²SCAN", "program": "our DFT code", "energy_above_hull_meV_per_atom": 52, "magnetic_order": "none"}, "run_times": {"this_property": ["Our DFT code, r²SCAN single point with Bader charges (10 atoms, 432 k-points): 41 s on 4 vCPUs (AMD EPYC)."]}}